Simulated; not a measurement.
{"formula": "Nd2Ti2O5S2", "space_group": "I4/mmm", "property": "Seebeck coefficient against doping and temperature", "of": {"carriers": "electrons"}, "method": {"name": "Boltzmann equation at a constant relaxation time, on HSE06's bands without spin–orbit coupling, as our own script fitted them to its levels and r²SCAN's", "program": "Our DFT code and BoltzTraP2 26.3.1", "known_error": "In our only tests with gaps over 1 eV in r²SCAN, on three oxides and TiCoSb, whose gaps reach 2.2 eV, it fell short of all 14 measured coefficients, typically by a third. Those tests were with spin–orbit coupling. Our checks add no k-points between the lines that a note describes, so a value can occasionally be off by several times what they show, above all where many bands cross near an edge, as in a supercell."}, "notes": ["Each mass is that of one parabolic band with as many electrons and the same conductivity or Seebeck coefficient.", "While one sign of carrier conducts, the coefficient depends on how the relaxation time changes with energy, and not on its length. The second set of values has scattering in proportion to the density of states, which in doped crystals missed measurements by more, nearly always falling short, and sometimes had the wrong sign.", "The highest power factor is sought among the dopings of 10¹⁷ to 10²¹ per cm³ that give the coefficient the carriers' own sign, and leave the Fermi level within 0.5 eV of the gap.", "Doping only moves the Fermi level in the static crystal's bands, which is crude at 10²¹ per cm³. Phonon drag and polarons are left out, and whether the crystal can be so doped or so heated isn't calculated.", "The remaining notes are on the crystal's structure and ground state.", "Nd is calculated as trivalent, with its 4f electrons held in the core, so their moment and levels are left out. Its PAW file is pslibrary's, regenerated with an added f projector that was set by agreement with VASP.", "The gap in r²SCAN is typically 20 to 30% too narrow, by our tests."], "caution": "Some of these results are doubtful; see the notes after them.", "structure": {"cell": {"a": 3.847, "c": 23.306}, "sites": [["Nd", "4e", 0, 0, 0.3349], ["Ti", "4e", 0, 0, 0.0769], ["O", "2a", 0, 0, 0], ["O", "8g", 0, 0.5, 0.0958], ["S", "4e", 0, 0, 0.2032]], "relaxed_in": "r²SCAN", "starting_structure": "a measured one from the Crystallography Open Database"}, "values": {"net_doping_per_cm3": [1e+18, 1e+19, 1e+20, 1e+21], "seebeck_coefficient_microvolt_per_K": {"300 K": [-560, -363, -171, -30], "600 K": [-628, -430, -233, -60], "900 K": [-667, -469, -271, -92]}, "seebeck_coefficient_with_scattering_by_density_of_states_microvolt_per_K": {"300 K": [-532, -335, -154, -25], "600 K": [-611, -413, -219, -44], "900 K": [-648, -450, -252, -59]}, "seebeck_coefficient_by_axis_microvolt_per_K": {"a": {"300 K": [-560, -363, -171, -30], "600 K": [-628, -430, -233, -60], "900 K": [-667, -469, -271, -92]}, "c": {"300 K": [null, null, null, null], "600 K": [null, null, null, null], "900 K": [null, null, null, null]}}, "conductivity_over_relaxation_time_1e18_per_ohm_m_s": {"300 K": [0.033, 0.33, 3.2, 28], "600 K": [0.031, 0.31, 3.1, 28], "900 K": [0.03, 0.3, 3.0, 26]}, "conductivity_over_relaxation_time_by_axis_1e18_per_ohm_m_s": {"a": {"300 K": [0.049, 0.49, 4.9, 43], "600 K": [0.047, 0.47, 4.7, 41], "900 K": [0.045, 0.45, 4.4, 39]}, "c": {"300 K": [null, null, null, null], "600 K": [null, null, null, null], "900 K": [null, null, null, null]}}, "undoped_seebeck_coefficient_microvolt_per_K": {"900 K": 47}, "undoped_seebeck_coefficient_with_scattering_by_density_of_states_microvolt_per_K": {"900 K": -57}, "undoped_seebeck_coefficient_by_axis_microvolt_per_K": {"a": {"900 K": null}, "c": {"900 K": null}}, "undoped_conductivity_over_relaxation_time_1e18_per_ohm_m_s": {"900 K": 4.1e-05}, "undoped_conductivity_over_relaxation_time_by_axis_1e18_per_ohm_m_s": {"a": {"900 K": 6.1e-05}, "c": {"900 K": null}}, "undoped_carriers_of_each_sign_per_cm3": {"900 K": 670000000000000.0}, "fermi_level_above_the_conduction_band_bottom_eV": {"300 K": [-0.11, -0.05, 0.03, 0.25], "600 K": [-0.26, -0.14, -0.01, 0.24], "900 K": [-0.44, -0.26, -0.07, 0.22]}, "conductivity_mass_in_electron_masses": {"300 K": [0.86, 0.86, 0.87, 0.99], "600 K": [0.9, 0.9, 0.9, 1.0], "900 K": [0.94, 0.94, 0.95, 1.1]}, "seebeck_mass_in_electron_masses": {"300 K": [1.7, 1.7, 1.6, 0.99], "600 K": [1.4, 1.4, 1.4, 1.0], "900 K": [1.3, 1.3, 1.3, 1.1]}, "highest_power_factor_over_relaxation_time_1e10_W_per_m_K2_s": {"300 K": 9.5, "600 K": 19, "900 K": 28}, "doping_at_that_power_factor_per_cm3": {"300 K": 1e+20, "600 K": 2e+20, "900 K": 3e+20}, "seebeck_coefficient_at_that_power_factor_microvolt_per_K": {"300 K": -159, "600 K": -169, "900 K": -169}, "gap_of_these_bands_eV": 2.03}, "ground_state": {"method": "r²SCAN", "program": "our DFT code", "energy_above_hull_meV_per_atom": 0, "magnetic_order_without_4f_moments": "none"}, "notes_on_the_results": {"notes": ["The bands are r²SCAN's, corrected by a fit to HSE06's own levels at 58 k-points. Near the edges the fit misses a point that is left out of it by about 2 meV, on average.", "The bands have a gap of 2.03 eV, against a gap of 1.20 eV in r²SCAN. The 4f electrons of Nd are held in the core. That leaves out their moments, which would scatter the carriers, and their levels, which may lie in the gap and trap them.", "Within 0.3 eV of their bottom, the conduction bands have minima at Γ (one valley) and at the zone-boundary point k = (0, 0, 1) (one valley, 0.03 eV higher). Here k is in the reciprocal axes of the conventional cell. Valleys with a barrier of under 15 meV between them count as one. Where two bands cross, the interpolation can make the crossing look like a valley.", "These bands leave out spin–orbit coupling, which our DFT code can't give with the PAW files that we made to hold 4f in the core. It would change the coefficient wherever it splits or moves a band's edge. In VASP's r²SCAN, the bands have a gap of 1.12 eV with it, and a gap of 1.20 eV without.", "The sums count the calculated bands' states within 1.2 eV of the band edges, with BoltzTraP2's limit on the Fermi function's argument (fd._FD_XMAX) set to 60. For the second set, our script finds the mean squared velocity at each energy in bins of 0.005 meV, on up to eight randomly shifted k-meshes.", "BoltzTraP2 interpolated the bands from 418 k-points that symmetry leaves distinct, and misses further points near the edges by about 1 meV. The crystal's lattice planes lie up to 11.7 Å apart, so each k-point near a band edge was put on a line of 16 across the zone, at right angles to those planes. As a check, the sums were repeated with lines of half as many, and with a Fourier series that is smoother from one line to the next, each time with other random shifts. That changes the given tables of Seebeck coefficients and conductivities by 5% or less, with a coefficient's size taken as at least 86 μV/K and at most 500. Any that it changes by over 5%, or doesn't give, is null, as is an axis's coefficient wherever its conductivity is. So is any mass or power factor that rests on one, or itself changes by over 10%, or whose best doping isn't settled. The values along an axis are null wherever it conducts under 2% as well as the best, since the fit's errors of a few meV can exceed the bands' own dispersion along it.", "The undoped values hang on the gap, and the coefficient above all on the assumption that electrons and holes have the same relaxation time. At 900 K the two sets disagree even in its sign, so the bands alone don't settle it. At 900 K they hold only for a perfect crystal, since a real one's defects can outnumber so few carriers. At 300 and 600 K so few carriers cross the gap that they aren't given.", "The values without an axis are for grains of all orientations side by side. It can conduct under 5% as well along c as it does at best, so the coefficient there is of little use."]}, "run_times": {"this_property": ["Our DFT code, r²SCAN single point with band energies, 5 runs (11 atoms, 49 k-points): from 7 s (bands at 10 k-points) to 11 s (bands at 51 k-points) on 4 vCPUs (AMD EPYC), summing to 46 s.", "Gaussian-process model of a hybrid's correction to the bands, 3 runs: 1 to 2 s each on 4 vCPUs, summing to 4 s.", "Our DFT code, HSE06 single point with band energies, 2 runs (11 atoms, 49 k-points, light settings): 3.0 min (bands at 20 k-points) and 3.9 min (bands at 28 k-points) on 16 vCPUs (AMD EPYC).", "Our DFT code, r²SCAN single point with band energies, 2 runs (11 atoms, 49 k-points): 12 s (bands at 147 k-points) and 17 s (bands at 148 k-points) on 16 vCPUs (Intel Xeon).", "BoltzTraP2, band interpolation and Boltzmann transport, 3 runs (11 atoms, 9 bands): from 12 s (225 irreducible k-points) to 19 s (418 irreducible k-points) on 4 vCPUs (AMD EPYC), summing to 49 s.", "BoltzTraP2, band interpolation and search for valleys (11 atoms, 9 bands, 129 irreducible k-points): 4 s on 4 vCPUs (AMD EPYC).", "Together these used 2.1 vCPU-hours."]}}